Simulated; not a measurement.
{"material": "P6/mmm SrAg₅(11-21) on I4/mcm Ta₅Si₃(101)", "family": "joints between two conductors", "design": {"substrate": "Ta5Si3", "film": "SrAg5", "fit": 1}, "method": "One abrupt interface between two stoichiometric slabs in vacuum, at 0 K, with the film strained to the substrate. Indices are on the axes of each space group's standard setting. Each crystal was relaxed beforehand in r²SCAN+rVV10 in VASP. The learned potential PET-MAD ranked its faces and endings, and with D3 chose the arrangement, and but for magnetic metals and some other magnets set the film's thinning and inner displacements and each slab's far face, which DFT holds as they are. r²SCAN+rVV10 in our DFT code (PAW, 480 eV, dipole correction) relaxed up to 6 Å on each side of the interface, and the same atoms of each slab alone, for up to three pairs of endings. The values are those of the pair with the highest work of separation less the cost of its two cuts, which is the potential's less what the bare slabs gain in DFT.", "check_against_measurements": {"summary": "The works were compared with published values for 30 pairs. The 6 pairs of solid elements, whose values rest on estimated surface energies, were 0.27 J/m² off (root mean square), but the 24 of a metal on a carbide, nitride or boride, mostly measured as liquid drops and then raised by 28% (the median by which the solid metals' calculated surface energies exceed their liquids' measured surface tensions), were 1.3 J/m² too high on average, and their differences hardly beat predicting none (1.15 against 1.26 J/m²). The work functions of 41 faces, nearly all of elements, were 0.31 eV off, and 0.11 eV too low on average. Works between other compounds, and the distance, are unchecked. About a fifth of the library was added after this comparison: most of its magnets, ordered alloys and semimetals, every crystal of over 24 atoms, and those with Pr, Nd or a noble gas.", "properties": {"work of separation": {"bar": "missed, with an error in a change of 1.18 J/m², against a bar of 0.45 and 1.44 for predicting no change", "least_change_taken_as_resolved": "1.45 J/m²"}, "contact potential": {"bar": "missed, with an error in a change of 0.41 eV, against a bar of 0.30 and 0.82 for predicting no change", "least_change_taken_as_resolved": "0.45 eV"}}}, "warnings": ["Nothing tests how far the two crystals would react in time, or whether this interface could be grown. Other faces, endings or oxygen contents can give very different values."], "substrate": {"formula": "Ta5Si3", "space_group": "I4/mcm", "lattice_lengths_A": [9.935, 9.935, 5.081], "face": "(101)", "cells_in_the_ending": 1, "outer_planes_before_relaxing": "Ta, TaSi at 0.5 Å, Ta₂Si at 0.8 Å, Si at 1.2 Å", "on_the_relaxed_bare_face": "each element's outermost atom lies at a depth of 0.0 Å for Ta and 0.3 Å for Si", "bare_work_function_eV": 4.22}, "film": {"formula": "SrAg5", "space_group": "P6/mmm", "lattice_lengths_A": [5.697, 5.697, 4.548], "face": "(11-21)", "cells_in_the_ending": 1, "outer_planes_before_relaxing": "SrAg₄, Ag at 1.2 Å, SrAg₄ at 2.4 Å", "on_the_relaxed_bare_face": "each element's outermost atom lies at a depth of 0.0 Å for Ag and 0.0 Å for Sr", "note": "The lattice lengths are the unstrained crystal's, and the bare levels the strained film's.", "bare_work_function_eV": 3.6}, "fit": "1 cell of SrAg₅(11-21) on 1 of Ta₅Si₃(101), with [1-213] along [1-1-1], in 55.4 Å² and 78 atoms; the film is strained by +4.0% and +0.7% in the plane and −2.1% along its normal", "values": {"work_of_separation_J_per_m2": 2.57, "shortest_distance_across_A": 2.52, "contact_potential_eV": -0.62}, "standard_errors": {"work_of_separation_J_per_m2": 0.1, "contact_potential_eV": 0.15, "shortest_distance_across_A": 0.08}, "definitions": {"work_of_separation_J_per_m2": "The energy to part the interface into two relaxed slabs, with the film still strained.", "shortest_distance_across_A": "The shortest distance between an atom of the substrate and one of the film.", "contact_potential_eV": "The film's work function less the substrate's, on the bare faces that join.", "standard_errors": "Rough allowances for tied endings, a field in a slab, charge in r²SCAN's bands or a semimetal's gap on the k-mesh. They aren't statistical, and leave out the method's own error."}, "search": ["the learned potential PET-MAD, with D3's dispersion, relaxed 96 placings of 6 pairs of endings, and has a work of separation of 2.83 J/m² for this one", "Ta₅Si₃ ends, before relaxing and in one cell of its face, in Ta, TaSi at 0.5 Å, Ta₂Si at 0.8 Å, Si at 1.2 Å", "SrAg₅ ends, before relaxing and in one cell of its face, in SrAg₄, Ag at 1.2 Å, SrAg₄ at 2.4 Å"], "other_endings": ["in the same DFT with Ta₅Si₃ ending in Ta, Ta at 0.7 Å, TaSi at 1.2 Å, Ta₂Si at 1.5 Å, which ranks 0.01 J/m² behind: contact potential −0.31 eV and work of separation 2.77 J/m², with a bare work function of 3.91 eV for Ta₅Si₃ and Ag–Ta nearest across (its joined cell's furthest atom, of Ta, moved 0.36 Å)", "in the same DFT with SrAg₅ ending in Ag, SrAg₄ at 1.2 Å, Ag at 2.4 Å, which ranks 0.14 J/m² behind: contact potential −0.51 eV and work of separation 2.43 J/m², with a bare work function of 3.71 eV for SrAg₅ and Ag–Si nearest across (its joined cell's furthest atom, of Si, moved 0.35 Å)", "another pair of endings ties with the first, in this ranking or in the potential's alone, so its values could have come first"], "bonding": "shortest distance across 2.52 Å (Ag–Si, the film's atom first); contacts within 1.17 times their covalent radii and 0.7 Å of both atoms' shortest: Ag–Si 3.6 per nm² at 2.52–2.89 Å, Ag–Ta 21.6 per nm² at 2.74–3.42 Å, Sr–Si 1.8 per nm² at 3.12 Å, Sr–Ta 1.8 per nm² at 3.55 Å", "structure": {"cell_A": [[7.47, 0.0, 0.0], [0.864, 7.42, 0.0], [0.0, 0.0, 38.4]], "symbols": "Ta Si Ta Ta Si Ta Si Ta Ta Si Ta Ta Si Ta Si Ta Ta Si Ta Ta Si Ta Si Ta Ta Si Ta Ta Si Ta Si Ta Ta Si Ta Ta Si Ta Si Ta Ta Si Ta Ta Si Ta Si Ta Ag Sr Ag Ag Ag Ag Ag Sr Ag Ag Ag Ag Ag Sr Ag Ag Ag Ag Ag Sr Ag Ag Ag Ag Ag Sr Ag Ag Ag Ag", "substrate_atoms": 48, "positions_from_the_learned_potential_A": [[7.06, 3.43, 7.11], [3.11, 0.55, 7.33], [6.12, 6.33, 7.58], [0.52, 0.72, 7.39], [4.63, 4.16, 7.37], [2.28, 3.02, 7.86], [1.12, 5.42, 7.66], [5.23, 1.71, 8.35], [3.38, 5.88, 8.91], [7.6, 2.27, 9.46], [6.25, 4.52, 9.64], [8.07, 7.13, 9.69], [3.9, 3.44, 9.81], [2.5, 1.17, 9.98], [5.44, 7.0, 10.19], [1.51, 4.24, 10.55], [5.41, 1.86, 11.28], [2.33, 6.53, 11.62], [4.41, 4.93, 11.89], [7.19, 6.4, 12.03], [3.02, 2.69, 12.03], [0.64, 1.57, 12.17], [6.76, 3.82, 12.41], [3.55, 0.23, 12.82], [1.63, 4.38, 13.5], [5.89, 0.8, 13.91], [4.54, 3.04, 14.16], [6.32, 5.63, 14.3], [2.15, 1.92, 14.27], [1.64, 7.1, 14.42], [3.71, 5.5, 14.69], [7.24, 2.75, 15.06], [3.67, 0.37, 15.73], [0.6, 5.02, 16.21], [2.68, 3.42, 16.36], [5.45, 4.85, 16.58], [1.28, 1.17, 16.51], [6.39, 0.07, 16.66], [5.02, 2.3, 16.95], [2.69, 6.15, 17.4], [7.41, 2.87, 18.02], [5.04, 6.77, 18.27], [2.83, 1.62, 18.54], [4.56, 4.01, 18.87], [0.5, 0.37, 18.89], [7.27, 5.65, 18.85], [1.99, 4.15, 19.02], [5.56, 1.23, 19.42], [4.21, 0.1, 31.29], [6.67, 2.29, 30.4], [4.59, 4.93, 30.44], [2.44, 7.34, 30.44], [7.23, 6.13, 30.44], [3.08, 2.4, 30.44], [1.96, 4.75, 29.33], [4.66, 7.14, 28.09], [1.55, 2.21, 28.11], [6.87, 4.63, 28.11], [4.21, 3.45, 28.1], [0.93, 7.13, 28.11], [6.43, 2.07, 26.93], [1.64, 4.46, 25.77], [6.9, 6.93, 25.77], [3.84, 1.98, 25.77], [1.21, 0.75, 25.77], [5.37, 4.46, 25.77], [4.33, 6.84, 24.6], [6.1, 1.82, 23.46], [3.9, 4.26, 23.43], [1.73, 6.69, 23.52], [6.56, 5.37, 23.41], [2.26, 1.82, 23.42], [1.43, 4.32, 22.05], [3.94, 6.6, 21.14], [0.86, 1.81, 20.94], [6.34, 3.89, 20.97], [3.65, 2.66, 21.16], [7.59, 6.81, 21.34]], "relaxed_positions_A": [[7.06, 3.43, 7.11], [3.11, 0.55, 7.33], [6.12, 6.33, 7.58], [0.52, 0.72, 7.39], [4.63, 4.16, 7.37], [2.28, 3.02, 7.86], [1.12, 5.42, 7.66], [5.23, 1.71, 8.35], [3.38, 5.88, 8.91], [7.6, 2.27, 9.46], [6.25, 4.52, 9.64], [8.07, 7.13, 9.69], [3.9, 3.44, 9.81], [2.5, 1.17, 9.98], [5.44, 7.0, 10.19], [1.51, 4.24, 10.55], [5.41, 1.86, 11.28], [2.33, 6.53, 11.62], [4.41, 4.93, 11.89], [7.19, 6.4, 12.03], [3.02, 2.69, 12.03], [0.64, 1.57, 12.17], [6.76, 3.82, 12.41], [3.55, 0.23, 12.82], [1.63, 4.38, 13.5], [5.89, 0.8, 13.91], [4.54, 3.04, 14.16], [6.32, 5.63, 14.31], [2.15, 1.92, 14.29], [1.65, 7.1, 14.43], [3.72, 5.5, 14.71], [7.25, 2.74, 15.09], [3.68, 0.37, 15.74], [0.61, 5.03, 16.16], [2.69, 3.41, 16.39], [5.46, 4.85, 16.62], [1.3, 1.17, 16.54], [6.41, 0.07, 16.7], [5.06, 2.3, 16.92], [2.7, 6.15, 17.42], [7.42, 2.86, 18.01], [5.07, 6.77, 18.3], [2.86, 1.6, 18.54], [4.58, 3.92, 18.92], [0.51, 0.38, 18.94], [7.33, 5.65, 18.85], [2.03, 4.12, 19.07], [5.57, 1.26, 19.44], [4.14, 0.12, 31.34], [6.6, 2.31, 30.45], [4.51, 4.95, 30.48], [2.36, 7.36, 30.48], [7.15, 6.15, 30.48], [3.0, 2.42, 30.48], [1.89, 4.77, 29.38], [4.58, 7.16, 28.13], [1.47, 2.23, 28.16], [6.79, 4.65, 28.15], [4.13, 3.47, 28.15], [0.86, 7.14, 28.15], [6.36, 2.09, 26.98], [1.56, 4.47, 25.81], [6.83, 6.95, 25.81], [3.76, 2.0, 25.81], [1.13, 0.76, 25.81], [5.29, 4.48, 25.81], [4.25, 6.85, 24.66], [6.05, 1.83, 23.49], [3.86, 4.28, 23.46], [1.66, 6.7, 23.58], [6.5, 5.43, 23.47], [2.23, 1.82, 23.44], [1.39, 4.31, 22.14], [3.82, 6.61, 21.15], [0.85, 1.88, 20.93], [6.31, 3.97, 21.05], [3.66, 2.64, 21.21], [7.59, 6.81, 21.35]], "largest_force_eV_per_A": 0.035}, "run_times": ["structure search with the learned potential PET-MAD and D3 (78 atoms): 383 s on 16 vCPUs (AMD EPYC).", "r²SCAN+rVV10 relaxation of a slab in our DFT code, 7 runs (30 to 78 atoms): 30 to 137 s each on 16 vCPUs (AMD EPYC, Intel Xeon).", "r²SCAN+rVV10 single point of a slab in our DFT code, 7 runs (30 to 78 atoms): 31 to 141 s each on 16 vCPUs (AMD EPYC, Intel Xeon)."]}